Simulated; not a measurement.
{"material": "amorphous Al₇₆Si₂₄ oxynitride with 37% N", "nominal_atomic_percent": {"Al": 32.11, "N": 21.37, "O": 36.39, "Si": 10.14}, "how_its_cells_were_made": "The learned potential PET-MAD-S 1.6 cooled 6 melts of about 99 atoms (starting temperature 3800 to 4400 K) at 85 to 96 K/ps, with its pressure corrected to DFT's, to 45% of their starting temperature, and then to 300 K in a few ps. VASP, in r²SCAN+rVV10 without spin, then relaxed each glass's atoms and volume at 0 K. Springs kept the hot anions from pairing. So fast a quench leaves more disorder than a real glass has, and the composition may really crystallise or unmix.", "cell": "Number 4 of 6. One cell's values scatter about the glass's.", "atoms_in_the_cell": {"Al": 31, "N": 21, "O": 35, "Si": 10}, "structure": {"method": "A learned potential's quench, last relaxed in r²SCAN+rVV10 by our DFT code.", "cubic_cell_side_angstrom": 10.087, "positions_angstrom": {"Al": [[4.64, 9.66, 3.28], [9.58, 0.09, 1.47], [5.23, 2.03, 5.18], [9.31, 9.27, 8.99], [9.06, 7.11, 6.62], [4.61, 8.41, 5.84], [3.72, 5.69, 7.4], [8.91, 6.49, 9.73], [3.7, 6.56, 4.3], [2.57, 1.3, 1.58], [3.22, 3.76, 3.36], [6.92, 8.5, 7.95], [4.0, 3.56, 0.41], [9.83, 2.57, 2.63], [2.74, 0.32, 5.94], [1.67, 8.22, 7.86], [6.15, 5.58, 6.22], [0.83, 4.74, 0.94], [9.92, 0.11, 6.05], [0.54, 4.66, 4.2], [7.67, 4.17, 1.24], [5.55, 5.8, 2.12], [2.57, 3.07, 6.28], [6.98, 8.69, 1.71], [1.58, 9.54, 3.49], [0.68, 4.45, 7.98], [3.06, 6.0, 0.2], [9.09, 2.54, 9.63], [1.17, 1.18, 8.56], [7.41, 8.21, 4.96], [1.58, 7.98, 1.01]], "N": [[4.79, 5.25, 0.45], [6.03, 0.05, 2.25], [3.05, 6.96, 8.6], [2.75, 1.53, 7.37], [4.53, 6.47, 5.96], [6.97, 4.88, 2.75], [7.59, 2.73, 8.6], [0.42, 8.71, 2.31], [9.97, 6.47, 4.08], [6.49, 2.25, 3.85], [8.85, 1.64, 6.31], [9.43, 3.57, 1.08], [9.03, 3.55, 4.13], [5.71, 7.5, 8.93], [1.24, 0.35, 4.95], [0.56, 9.77, 7.69], [4.71, 2.5, 9.24], [5.57, 4.84, 7.92], [5.92, 1.89, 6.9], [8.53, 7.59, 8.31], [3.73, 3.06, 4.94]], "O": [[2.39, 4.27, 0.11], [7.71, 0.0, 8.15], [1.74, 6.27, 1.37], [0.96, 3.23, 5.49], [6.86, 2.58, 1.18], [3.05, 10.0, 2.55], [0.91, 1.28, 2.12], [4.35, 9.74, 8.84], [2.51, 1.1, 9.89], [9.45, 4.58, 6.73], [8.56, 1.17, 2.48], [9.77, 0.85, 9.89], [2.39, 4.5, 7.37], [0.77, 8.25, 9.59], [0.82, 7.13, 6.56], [2.3, 7.9, 4.21], [0.43, 2.8, 8.54], [8.34, 9.09, 0.64], [4.06, 5.37, 3.06], [0.19, 5.43, 9.34], [8.92, 8.73, 5.69], [6.72, 4.18, 5.46], [3.61, 2.7, 1.93], [3.39, 8.05, 0.68], [2.11, 5.56, 4.84], [4.36, 0.27, 4.98], [9.18, 6.53, 1.41], [3.08, 8.81, 6.68], [7.52, 6.64, 5.82], [7.97, 8.15, 3.24], [6.28, 8.82, 6.26], [5.98, 7.34, 1.57], [4.84, 8.04, 4.03], [7.42, 5.4, 9.92], [1.38, 3.93, 2.81]], "Si": [[7.53, 1.49, 7.39], [6.87, 1.5, 2.4], [1.23, 6.94, 4.95], [5.94, 3.06, 8.19], [5.91, 5.82, 9.35], [3.78, 1.21, 8.71], [4.18, 8.16, 9.3], [9.41, 3.15, 5.8], [9.4, 7.4, 2.76], [7.24, 3.79, 3.99]]}}, "density": {"method": "The volume that VASP's r²SCAN+rVV10 gave after the learned potential's quench.", "known_error": "It was 4% from the measured density (root mean square) in 45 oxide glasses and dense films.", "g_per_cm3": 3.19}, "thermal_conductivity": {"method": "Calculated by the harmonic theory of Allen and Feldman, in r²SCAN+rVV10 without spin, by our plane-wave PAW DFT code. That relaxed the cell's atoms again at its volume, to 0.003 eV/Å, and found its force constants by perturbation theory, at 500 eV and Γ. They were interpolated to 4×4×4 wavevectors, with the long-ranged forces of the Born charges. A mode's diffusivity sums its couplings to the others by the heat flux, and we gave that sum's delta function a Gaussian's standard deviation of 1.7 meV, which is four spacings of the lower half of the modes. The modes have Bose–Einstein statistics, and the structure is frozen at every temperature. Anharmonicity, the long free paths of sound waves, any electrons' heat and a film's interfaces are left out.", "known_error": "It usually reads low, and it failed its check on films. For about 55 bulk oxide glasses at room temperature, it gave a median 0.8 of the measured value, and 0.65 to 1.1 for eight in ten. About a quarter of those were measured as diffusivities, which we multiplied by our own heat capacities. For 19 oxide and nitride films the median was 0.8 too, but that range was 0.5 to 1.6, and it predicted the changes between one laboratory's films no better than assuming none. In–Zn and In–Ga–Zn oxides read 0.45 to 0.75, and no oxide of Hf or Zr could be checked. Other temperatures are nearly unchecked, and the cold values can be much lower still, as Si₃N₄'s was at 100 K.", "cautions": ["Some of these results are doubtful; see the notes after them."], "at_300_k_w_per_m_k": 1.5, "along_x_y_and_z_at_300_k_w_per_m_k": [1.55, 1.52, 1.43], "by_temperature_w_per_m_k": {"100 K": 0.534, "150 K": 0.878, "200 K": 1.15, "250 K": 1.35, "300 K": 1.5, "400 K": 1.69, "500 K": 1.81, "600 K": 1.88}, "notes_on_the_results": {"cautions": ["In this cell, halving or doubling the Gaussian changes the value at 100 K by 12%."]}}, "dielectric_response": {"method": "Perturbation theory in r²SCAN+rVV10 by our DFT code, on a shifted 2×2×2 mesh, with the ions' part from the harmonic modes at Γ. One soft mode can dominate that part in a cell.", "known_error": "These weren't themselves checked against measurements. In 356 oxide cells both constants were a median 2% above those of a method in VASP, whose static constant erred by about 25% against measured oxides. That one was 1.6 to 1.8 times too high for five of nine films with much La or Zr, and only 0.4 to 0.6 of the four highest measured constants, those of Nb₂O₅, SrTa₂O₆, LaLuO₃ and a bismuth borate.", "electronic_dielectric_constant": 3.36, "static_dielectric_constant": 9.15, "mean_born_charges_e": {"Al": 2.78, "N": -2.27, "O": -2.0, "Si": 3.13}}, "run_times": ["r²SCAN+rVV10 relaxation, perturbation theory with a field and Allen–Feldman sums in our DFT code (97 atoms): 317 s on 16 vCPUs (AMD EPYC)."]}